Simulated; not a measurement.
{"formula": "La4IrSn", "space_group": "P2_1/m", "property": "magnetic ground state among collinear orders", "method": {"name": "r²SCAN", "program": "dft", "known_error": "On metals with no moment on V to Ni or in an f shell in our tests, it told rightly whether a magnet has a net moment or is an antiferromagnet in 4 of 7, gave moments to 7 of 18 that have no magnetic order, and made weak magnets' moments several times too large. Its competing phases and elements may have used any of our builds. Put on one zero, their energies agreed within 0.13 meV per atom in nine of ten, but about one magnetic run in fifty ended in another state."}, "notes": ["The moments are spins alone, and a site's is that within a sphere whose radius is about 0.4 of its atom's shortest bond.", "A label such as La1 counts that element's sites, in the structure's order.", "The values leave out spin–orbit coupling."], "caution": "Some of these results are doubtful; see the notes after them.", "structure": {"cell": {"a": 6.484, "b": 7.209, "c": 8.413, "beta": 95.16}, "sites": [["La", "2e", 0.102, 0.25, 0.0671], ["La", "2e", 0.8426, 0.25, 0.6267], ["La", "4f", 0.3978, 0.5052, 0.7801], ["Ir", "2e", 0.6811, 0.25, 0.9392], ["Sn", "2e", 0.2868, 0.25, 0.4446]], "relaxed_in": "r²SCAN", "starting_structure": "a calculated one from the Alexandria database"}, "values": {"magnetic_order": "antiferromagnetic", "kind_of_order_is_decided_in_this_method": true, "net_moment_μB_per_formula_unit": 0.0, "site_moments_μB": {"La1": [0.08, -0.08], "La2": [0.08, -0.08], "La3": [0.05, -0.05]}, "list_of_orders": [{"order": "the ground state's order", "energy_meV_per_magnetic_atom": -3.2}, {"order": "parallel spins", "energy_meV_per_magnetic_atom": 0}, {"order": "no moments", "energy_meV_per_magnetic_atom": 9.8}]}, "ground_state": {"method": "r²SCAN", "program": "dft", "energy_above_hull_meV_per_atom": 66}, "notes_on_the_results": {"notes": ["By their coarse meshes of k-points, the list's energies can be several meV off.", "Spins are parallel out to 3.75 Å, and opposed in all of the La1–La3 pairs at 3.81 Å and in all of the La3–La3 pairs at 3.82 Å. DFT often gives a metal weak moments that the real one lacks, so this one's may not be real.", "This is the lowest state found from 11 collinear starts. The list's distances and energies, per La, are from rougher runs with fewer k-points, on the structure relaxed from parallel spins. With the two compared states relaxed and with the full k-points, this state lies 6.2 meV per La below parallel spins. Most of the moment lies outside the spheres of the atoms that count as magnetic, so these energies aren't couplings between those atoms' spins."]}}